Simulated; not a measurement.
{"step": "Ru(EtCp)(dmpd)* → Ru(CH3C(CH2)CHC(CH2)CH2)(EtCp)* + H*", "covered_by": "dmpd*, 2 in the cell, or 1.2 a nm²", "abbreviations": {"dmpd": "2,4-dimethylpentadienyl, C7H11", "EtCp": "ethylcyclopentadienyl, C7H9"}, "face": "Ru(10-15)", "about": "Part of a network of reactions for the thermal atomic layer deposition of Ru on itself. The slab was cut from the crystal at rev-vdW-DF2's lattice (a = 2.711, c = 4.276 Å), and is 7.2 Å thick, with its lowest 50% of atoms held. It has narrow (0001) terraces, between steps of both close-packed sorts. In rev-vdW-DF2's tests of this slab with Cl, CO and an adatom, a finer k-mesh than the energies' moved an energy of adsorption by up to 0.01 eV (0.6%), a wider cell (where the site was the same) by 0.01 eV (0.6%), and more held layers by 0.13 eV (7.0%), where the percentages are of those energies' mean size.", "method": "Plane-wave PAW DFT in our DFT code. rev-vdW-DF2 made the structures and vibrations, from starts that learned potentials proposed, and r²SCAN+rVV10, optB88-vdW and RPBE are single points on those structures. optB88-vdW is close kin to rev-vdW-DF2, so their agreement shows little. RPBE has no dispersion, so it binds large fragments too weakly, to the slab and to each other. A star marks what is adsorbed. Energies are electronic, with no zero-point energy unless they say so. PET-MAD ran with D3 dispersion. The slab is Ru100, with its lowest 50 atoms held, in a cell of 1.69 nm² by 25 Å, with a dipole correction. Its k-mesh is 2×2 shifted for structures and 2×2 shifted for energies, which are extrapolated from a Gaussian smearing of 0.2 eV. Each energy had a search for lower electronic states. rev-vdW-DF2's also tested for a magnet, and the other methods have spin only where it found one. In a bond or a structure the slab's atoms are marked (s) and the layer's (l), and z is from the slab's highest atom under the layer alone. Atoms count as bonded within 1.22 times the sum of their covalent radii plus 0.1 Å, and hollows of different stacking aren't told apart. Wavenumbers are with the slab held still, so by the reduced mass the stretch of a bond to one of its atoms is too low, by up to about half where that atom is much the lighter. The layer is held still too, so the stretch of a heavy atom's bond to one of its light atoms can be several times too low. The layer's copies are spectators, and whatever the equation names is added to them. Every structure has that same count, which stay whole on the slab but are arranged anew, and its energy is taken against the layer alone, as its own search arranged it, which needn't be the lowest way. What is added can squeeze the spectators into the rest of a small cell, which can cost more than on a wide face at this coverage. Only a metal atom that is added, bare or in a complex, may bond to spectators, and not if one of its ligands is their like. Any other bond to one counts as another species, and so as another step. Whether such a layer would form, or last at a process's temperature, isn't tested here. Each reactant and product is at its lowest found, in a cell of its own with the whole layer. But Ru(EtCp)(dmpd)* was sought by landing the free molecule, so a lower form may lie behind a barrier. A path may pass through such a form, and the values still count from the given one.", "the_layer_alone_in_rev-vdW-DF2": {"copies_by_their_bonds": {"C to 1 Ru (×3); C to 2 Ru (×2)": 1, "C to 1 Ru (×2); C to 2 Ru (×3)": 1}}, "search": "The learned potential PET-MAD began 18 scans and 40 guesses with the bonds half made, tried tops in 64 further arrangements of the spectators, and refined the lowest. A further search put DFT's top on the clean face among the spectators. Another search began from a low pose of Ru(EtCp)(dmpd)* that DFT had relaxed. DFT tried only the lowest few paths, and a lower one may exist. Moves between sites, of the spectators too, are taken to be faster than the step.", "known_errors": ["Against 15 barriers of small molecules on Ru, Rh, Ir and NiAl, derived from measurements (three are those of functionals that match molecular beams, one of them RPBE), the mean absolute error was 0.41 eV (46% of the mean size) in rev-vdW-DF2, 0.50 (55%) in r²SCAN+rVV10, 0.35 (39%) in optB88-vdW and 0.16 (18%) in RPBE. On average rev-vdW-DF2 put the 7 from the gas 0.56 eV (77%) too low, the 5 splittings on the surface 0.29 eV (31%) too low and the 3 recombinations 0.28 eV (22%) too high. In rev-vdW-DF2, 29 differences between them of over 0.2 eV (0.87 on average) were 58% off, and 86% had the right sign. So rev-vdW-DF2 missed our pass mark (0.2 eV and 25%, with differences under 50% off and 85% right in sign). RPBE met it. Trends between faces are barely tested. No measured case had a halogen, a precursor or a large ligand, or was on Mo or a silicide.", "In all 26 whole reactions that were checked against tabulated enthalpies (of metal halides, carbonyls and RuO₄), all four methods put the way from the gaseous precursor to the film too far uphill, by a mean 1.6 to 1.9 eV a molecule (47% to 57% of the mean size). Their spread doesn't show this error, and how it's shared among the steps is unknown.", "That check is of clean faces. Among spectators only two values were checked, water's binding among O on Ru and CO's barrier to burning among O on Rh (with 0.44 of a layer, against the measured 0.5), and the mean absolute error was 0.18 eV (20% of the mean size) in rev-vdW-DF2, 0.33 (37%) in r²SCAN+rVV10, 0.18 (21%) in optB88-vdW and 0.27 (30%) in RPBE. These are too few for a pass.", "A lower arrangement may exist. A fragment that is no step's reactant has seldom had such a start.", "Of 161 random states and tops on covered faces, a search twice as long from another seed found one lower by over 0.1 eV for 29 (18%), by 1.12 eV at most, and only a higher one for 25. It found one for 1 of the 2 that had none.", "In 14 random cases with no spin in the narrower cells, VASP's r²SCAN+rVV10 gave the saddles' heights over their two ends within 0.008 eV of this program's on average (1.0% of their mean size), and 0.04 eV at worst."], "outcome": "The top is a saddle that was converged on DFT's forces, with a negative curvature along its mode. DFT relaxations from its two sides gave the structures before and after it. Those could stop at 0.05 eV/Å, so either may be a shelf and no true minimum.", "top_above_the_reactants_eV": {"covered": {"rev-vdW-DF2": 0.64, "r²SCAN+rVV10": 0.6, "optB88-vdW": 0.78, "RPBE": 0.91, "range": "0.31 eV, 42% of their mean size (0.18 eV without RPBE)"}, "clean": {"r²SCAN+rVV10": -1.09, "optB88-vdW": -0.65, "RPBE": -0.15}}, "top_above_the_free_molecule_eV": {"covered": {"rev-vdW-DF2": -1.53, "r²SCAN+rVV10": -2.09, "optB88-vdW": -1.35, "RPBE": 2.81, "range": "4.90 eV, 252% of their mean size (0.74 eV without RPBE)", "signs": "differ, but only by RPBE's"}, "clean": {"rev-vdW-DF2": -5.05, "r²SCAN+rVV10": -5.79, "optB88-vdW": -4.82, "RPBE": -1.69}}, "rise_of_the_top_from_the_clean_face_eV": {"rev-vdW-DF2": 3.52, "r²SCAN+rVV10": 3.7, "optB88-vdW": 3.47, "RPBE": 4.5, "range": "1.03 eV, 27% of their mean size (0.23 eV without RPBE)", "signs": "agree"}, "entrance": "PET-MAD pressed the molecule through the layer onto the slab and lifted it off in several ways, and DFT relaxed only the highest point of the lowest one or two, with the height of its centre held and springs that keep its bonds from stretching far, which can raise it. A point whose layer then moved by over 0.8 Å is passed over, so the easiest way in may be lower. It lay 2.8 Å from the slab, and at -0.76 eV against the free molecule in rev-vdW-DF2. So no clear barrier over the gas was seen, but the potential may hide one further in. The layer moved by up to 0.4 Å in that relaxation, so a point further in may lie higher.", "rates": {"about": "By transition-state theory, at kT/h over the highest in free energy of the top and the two sides, with no tunnelling, diffusion or count of equivalent paths. Where two fragments meet, a constant is per site, and is to be multiplied by both coverages. The adsorbate's atoms vibrate harmonically on a rigid slab, with imaginary modes and those under 50 cm⁻¹ raised to that, which understates the entropy of what is loosely bound. They leave out the layer's own vibrations and the entropy of its arrangements. The products apart have no energy here, so no rise to them is counted.", "°C": [200, 300, 400], "forward": {"rev-vdW-DF2_zero_point_change_to_the_top_eV": -0.16, "rev-vdW-DF2_prefactor_over_the_top_at_300_°C_per_s": "2.1e+12", "log10_rate_constant_per_s": {"rev-vdW-DF2": [7.2, 8.1, 8.8], "r²SCAN+rVV10": [7.6, 8.5, 9.1], "optB88-vdW": [5.7, 6.9, 7.7], "RPBE": [4.3, 5.8, 6.8], "range": [3.3, 2.7, 2.3], "range_without_RPBE": [1.9, 1.6, 1.4]}}, "from_the_gas": {"about": "Of an ideal gas that is trapped at every collision, and then either leaves or takes this step, on 15 sites a nm². It assumes a free way to where the path begins, which may be a ready hole in the layer, so the real chance may be orders of magnitude lower.", "collisions_per_site_and_s_at_10_Pa": [4700.0, 4300.0, 4000.0], "log10_chance_per_collision_if_the_way_in_is_free": {"rev-vdW-DF2": [0.0, 0.0, 0.0], "r²SCAN+rVV10": [0.0, 0.0, 0.0], "optB88-vdW": [0.0, 0.0, 0.0], "RPBE": [-34.1, -29.2, -25.7], "range": [34.1, 29.2, 25.7], "range_without_RPBE": [0.0, 0.0, 0.0]}}}, "in_rev-vdW-DF2": {"apart": {"Ru(EtCp)(dmpd)*": "Ru to 5 Ru; C to 1 Ru (×6); H to 1 Ru", "H*": "H to 2 Ru"}, "along_the_path": {"before": {"eV_against_the_top_on_the_structures_mesh": -0.64, "parting_C6–H9_Å": 1.1, "bonded": "Ru to 5 Ru; C to 1 Ru (×6); H to 1 Ru"}, "top": {"eV_against_the_top_on_the_structures_mesh": 0.0, "parting_C6–H9_Å": 1.5, "bonded": "Ru to 5 Ru; C to 2 Ru; C to 1 Ru (×6); H to 2 Ru; H to 1 Ru"}, "after": {"eV_against_the_top_on_the_structures_mesh": -0.58, "parting_C6–H9_Å": 2.62, "bonded": "Ru to 5 Ru; C to 2 Ru; C to 1 Ru (×6); H to 2 Ru; H to 1 Ru"}}, "at_the_top": {"bonds_to_the_slab_Å": {"Ru1–Ru(s)": [2.54, 2.71, 2.81, 3.0, 3.08], "C2–Ru(s)": [2.31, 2.44], "C5–Ru(s)": [2.16], "C6–Ru(s)": [2.33], "H9–Ru(s)": [1.8, 2.0], "C10–Ru(s)": [2.25], "C12–Ru(s)": [2.19], "C13–Ru(s)": [2.28], "H14–Ru(s)": [1.84], "C34–Ru(s)": [2.46]}, "own_bonds_Å": {"C2–C5": 1.46, "C5–C6": 1.45, "C5–C10": 1.45, "C10–C12": 1.43, "Ru1–C13": 2.15, "C12–C13": 1.5, "C13–H14": 1.19, "C12–C16": 1.51, "C20–C24": 1.53, "Ru1–C27": 2.33, "C24–C27": 1.5, "Ru1–C28": 2.28, "C27–C28": 1.42, "Ru1–C30": 2.21, "C28–C30": 1.44, "Ru1–C32": 2.23, "C30–C32": 1.42, "Ru1–C34": 2.27, "C27–C34": 1.45, "C32–C34": 1.44}, "bader_charge_e": -0.67, "bader_charges_e": {"Ru1": 0.39, "C2": -0.21, "C5": -0.08, "C6": -0.09, "C10": -0.11, "C12": -0.09, "C13": -0.22, "C16": 0.01, "C20": 0.03, "C24": 0.04, "C27": -0.07, "C28": -0.09, "C30": -0.1, "C32": -0.1, "C34": -0.22}, "work_function_eV": {"the_layer_alone": 4.01, "with_it": 3.41}, "wavenumbers_cm-1": "788i 40 61 81 89 102 110 135 140 158 163 169 173 211 232 251 262 298 299 316 336 341 349 357 394 416 428 457 533 541 545 572 581 610 639 682 749 752 772 778 786 811 825 841 864 877 903 904 933 938 969 972 983 991 1011 1017 1038 1041 1051 1054 1078 1127 1154 1158 1209 1230 1241 1283 1291 1313 1327 1348 1351 1359 1369 1371 1401 1412 1424 1429 1438 1444 1451 1457 1461 1539 2103 2685 2803 2855 2859 2884 2902 2917 2937 2996 3003 3004 3014 3033 3062 3085 3107 3116 3129", "to_the_nearest_spectators_Å": ["H35–C(l) 2.46", "H33–C(l) 2.51"], "structure_Å": "Ru1 0.00 0.00 0.97; C2 1.45 5.37 1.25; H3 2.50 5.01 1.15; H4 1.44 6.42 1.59; C5 0.49 4.47 1.88; C6 -0.82 5.03 2.16; H7 -1.56 4.36 2.59; H8 -0.82 6.02 2.62; H9 -1.54 5.58 0.97; C10 0.66 3.03 1.97; H11 -0.24 2.50 2.29; C12 1.88 2.30 1.85; C13 1.80 0.81 1.84; H14 2.85 0.45 1.43; H15 1.91 0.35 2.85; C16 3.22 2.83 2.31; H17 3.47 2.33 3.27; H18 3.23 3.91 2.49; H19 4.03 2.59 1.59; C20 -2.91 2.05 3.98; H21 -3.29 1.23 4.61; H22 -1.97 2.40 4.44; H23 -3.62 2.88 4.02; C24 -2.69 1.58 2.54; H25 -3.66 1.30 2.08; H26 -2.32 2.42 1.91; C27 -1.77 0.40 2.43; C28 -0.60 0.14 3.17; H29 -0.13 0.83 3.88; C30 -0.10 -1.17 2.84; H31 0.79 -1.65 3.26; C32 -1.00 -1.75 1.92; H33 -0.96 -2.76 1.51; C34 -2.02 -0.78 1.63; H35 -3.03 -0.99 1.21; Ru(s) -1.03 1.32 -1.52; Ru(s) 0.25 -1.09 -1.49; Ru(s) -2.35 -0.91 -0.80; Ru(s) 1.00 2.37 -0.16; Ru(s) 2.22 -0.01 -0.24; Ru(s) 2.22 4.66 -0.94; Ru(s) -0.32 4.79 -0.10; Ru(s) -1.70 7.18 -0.21; C(l) -5.03 -2.36 1.60; C(l) -0.52 -4.80 2.91"}}, "notes": ["The two faces' tops are bound in unlike ways, so their difference includes a change of path.", "Where a top lies below the reactants or the products, the barrier is only the rise to the higher of those.", "In RPBE the reactant lies above the free molecule at this structure, so barriers and rates from that state mean little there."], "run_times": ["a search for a fragment's layers with the learned potential PET-MAD (190 atoms): 2,740 s on 16 vCPUs (AMD EPYC).", "anneals by molecular dynamics, and relaxations with a learned potential, and not DFT (136 atoms): 121 s on one shared H100.", "relaxations with a learned potential, and not DFT (136 atoms): 2 s on one shared H100.", "rev-vdW-DF2 relaxation of a slab in our DFT code, 4 runs (136 atoms): 371 to 714 s each on 16 vCPUs (AMD EPYC).", "rev-vdW-DF2 single point on a slab in our DFT code, with a search for lower electronic states, 3 runs (136 to 171 atoms): 202 to 1,078 s each on 16 vCPUs (AMD EPYC, Intel Xeon).", "a search for a fragment's poses with the learned potential PET-MAD (135 atoms): 2,777 s on 16 vCPUs (AMD EPYC).", "a search for a step's saddles with the learned potential PET-MAD, 4 runs (135 to 171 atoms): 871 to 1,749 s each on 16 vCPUs (AMD EPYC, Intel Xeon).", "a search for a fragment's poses among spectators with the learned potential PET-MAD (171 atoms): 3,809 s on 16 vCPUs (Intel Xeon).", "rev-vdW-DF2 search for a saddle and its ends in our DFT code, with the learned potential PET-MAD choosing the steps, 2 runs (171 atoms): 1,993 to 2,889 s each on 16 vCPUs (AMD EPYC, Intel Xeon).", "r²SCAN+rVV10 single point on a slab in our DFT code, with a search for lower electronic states, 2 runs (136 to 171 atoms): 408 to 544 s each on 16 vCPUs (AMD EPYC, Intel Xeon).", "optB88-vdW single point on a slab in our DFT code, with a search for lower electronic states, 2 runs (136 to 171 atoms): 75 to 136 s each on 16 vCPUs (AMD EPYC).", "RPBE single point on a slab in our DFT code, with a search for lower electronic states, 2 runs (136 to 171 atoms): 82 to 276 s each on 16 vCPUs (AMD EPYC, Intel Xeon).", "rev-vdW-DF2 force constants of an adsorbate by finite differences in our DFT code, 6 runs (171 atoms): 1,157 to 4,166 s each on 16 vCPUs (AMD EPYC, Intel Xeon)."]}